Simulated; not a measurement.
{"formula": "TiNb4V", "space_group": "P-1", "property": "electric field gradients and quadrupole couplings", "method": {"name": "r²SCAN", "program": "dft", "known_error": "In our tests on 74 crystals, none a known magnet or with a U, 83 quadrupole couplings lay typically 10% from the measured ones, but small ones can be far off, and in four salts with nearly degenerate d orbitals Fe's Mössbauer splittings were mostly 1.6 to 3 times too large."}, "notes": ["The gradients are for atoms at rest. Vzz is the tensor's principal value of largest size. A coupling is the size of eQVzz/h, for the isotope's tabulated quadrupole moment Q (Stone, IAEA, INDC(NDS)-0833, 2021). A site's number counts its element's sites in the structure's order.", "The gradients are those of the magnetic state, whose order, uneven filling of the orbitals or slight distortion can give a site a gradient or an asymmetry that the structure's symmetry forbids. Where it makes a site's atoms differ, the largest is given. An NQR line leaves out the hyperfine field of that order, which would split it.", "The remaining notes are on the crystal's structure and ground state.", "r²SCAN can give a metal moments that are too large, or that the real one lacks, and can choose the wrong order."], "caution": "Some of these results are doubtful; see the notes after them.", "structure": {"cell": {"a": 3.283, "b": 5.34, "c": 6.603, "alpha": 69.31, "beta": 88.39, "gamma": 73.93}, "sites": [["Ti", "1a", 0, 0, 0], ["Nb", "2i", 0.3359, 0.3345, 0.1707], ["Nb", "2i", 0.3376, 0.3313, 0.6593], ["V", "1b", 0, 0, 0.5]], "relaxed_in": "r²SCAN", "starting_structure": "a calculated one from the Alexandria database"}, "values": {"sites": {"Ti": {"Vzz_1e21_V_per_m2": -0.8, "asymmetry": 0.59, "isotope": "49Ti", "quadrupole_coupling_size_MHz": 4.8, "highest_NQR_line_MHz": 0.99}, "Nb1": {"Vzz_1e21_V_per_m2": 4.39, "asymmetry": 0.4, "Vzz_axis": "along its bonds to Nb and V", "isotope": "93Nb", "quadrupole_coupling_size_MHz": 34.0, "highest_NQR_line_MHz": 5.59}, "Nb2": {"Vzz_1e21_V_per_m2": 6.15, "asymmetry": 0.4, "Vzz_axis": "along its bonds to Nb and Ti", "isotope": "93Nb", "quadrupole_coupling_size_MHz": 47.6, "highest_NQR_line_MHz": 7.83}, "V": {"Vzz_1e21_V_per_m2": -0.65, "asymmetry": 0.25, "isotope": "51V", "quadrupole_coupling_size_MHz": 0.813, "highest_NQR_line_MHz": 0.173}}}, "ground_state": {"method": "r²SCAN", "program": "dft", "energy_above_hull_meV_per_atom": 69, "magnetic_order": "antiferromagnetic"}, "notes_on_the_results": {"notes": ["By Löwdin's projections, Nb1's d orbitals hold 4.44 electrons, and dxy + dx²−y² − (dxz + dyz)/2 − dz² is −0.08, with z along the axis of Vzz; Nb2's d orbitals hold 4.46 electrons, and dxy + dx²−y² − (dxz + dyz)/2 − dz² is −0.12, with z along the axis of Vzz. These counts move charge from anions to cations, so they compare only between sites with like neighbours, and to about 0.03 electron. A positive imbalance makes Vzz more positive, but uneven p orbitals, which aren't counted, often outweigh it.", "At Ti and V, a coarser mesh of k-points may change the gradient by up to a quarter, or by 0.04 × 10²¹ V/m² where it is small."]}, "run_times": {"this_property": ["r²SCAN single point with electric field gradients, 2 runs (12 atoms, spin-polarised): 67 s (441 k-points) and 2.1 min (960 k-points) on 16 vCPUs (AMD EPYC).", "r²SCAN single point (12 atoms, 504 k-points, spin-polarised): 83 s on 16 vCPUs (AMD EPYC).", "Together these used 73 vCPU-minutes."]}}